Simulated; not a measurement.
{"formula": "Ba7Sr5Mo4N16", "space_group": "P2_1", "property": "relaxed structure and formation energy", "method": {"name": "r²SCAN", "program": "dft", "known_error": "On compounds other than oxides and halides in our tests, it missed measured formation enthalpies by 0.06 eV per atom and volumes by 1.6% on average. Its competing phases and elements may have used any of our builds. Put on one zero, their energies agreed within 0.13 meV per atom in nine of ten, but about one magnetic run in fifty ended in another state."}, "notes": ["A learned potential took the relaxation's first steps, and DFT finished it. No distortion of lower symmetry was looked for, except any that an order of spins or orbitals brings, so the crystal may be unstable against one.", "The hull is built from a list of measured and predicted phases of these elements, in the same method. Most of those were relaxed by a learned potential and then loosely by DFT, which in a few left the potential's cell as it was.", "In our tests the cohesive energies of 22 transition metals missed by 0.4 eV per atom on average, and a compound carries its elements' errors in proportion.", "A label such as Ba1 counts that element's sites, in the structure's order.", "The formation energy is relative to bcc Ba, fcc Sr (ferromagnetic in r²SCAN, unlike the real metal; the moments lower that metal by about 8 meV per Sr atom), bcc Mo and N₂ molecules.", "Our list of phases has no other structure of this formula, so none was compared.", "The relaxed crystal is itself among the listed phases, one from the Materials Project.", "The gap in r²SCAN is typically 20 to 30% too narrow, by our tests."], "values": {"formation_energy_eV_per_atom": -1.125, "energy_above_hull_meV_per_atom": 0, "cohesive_energy_eV_per_atom": 4.95, "band_gap_eV": 2.42, "gap_is_direct": false, "least_direct_gap_eV": 2.44, "density_g_per_cm3": 5.22, "volume_Å3_per_atom": 19.96, "magnetic_order": "none", "dimensions_of_bonding": 3, "is_polar": true, "nearest_neighbours_Å": {"Mo–N": 1.86, "Sr–N": 2.54, "Ba–N": 2.68}, "neighbours": {"Ba1": "7 N at 2.71 to 3.54 Å and 1 Mo at 3.44 Å [1 more N at 3.69 Å]", "Ba2 and Ba6": "8 N at 2.68 to 3.63 Å and 2 Mo at 3.43 to 3.54 Å", "Ba3": "7 N (6 at 2.69 to 2.98 and 1 at 3.61 Å), 2 Mo at 3.40 and 3.51 Å and 1 Sr at 3.58 Å [1 more N at 3.96 Å]", "Ba4": "7 N (6 at 2.74 to 3.07 and 1 at 3.45 Å) and 1 Mo at 3.41 Å [1 more N at 3.86 Å]", "Ba5": "7 N (6 at 2.70 to 2.98 and 1 at 3.43 Å) and 3 Mo (1 at 3.41, 1 at 3.49 and 1 at 3.57 Å) [1 more N at 3.88 Å]", "Ba7": "8 N at 2.69 to 3.63 Å and 2 Mo at 3.44 and 3.51 Å", "Sr1": "6 N at 2.61 to 2.99 Å [1 more N at 3.57 Å]", "Sr2 and Sr4": "6 N (5 at 2.56 to 2.72 and 1 at 3.28 to 3.31 Å) and 1 Mo at 3.28 to 3.32 Å", "Sr3 and Sr5": "6 N (5 at 2.54 to 2.73 and 1 at 3.19 to 3.27 Å)", "Mo1, Mo2, Mo3 and Mo4": "4 N at 1.86 to 1.87 Å [MoN₄ tetrahedron]", "N1": "1 Mo at 1.87 Å, 3 Sr (1 at 2.65, 1 at 2.72 and 1 at 3.19 Å) and 3 Ba (1 at 2.71, 1 at 3.51 and 1 at 3.61 Å)", "N2": "1 Mo at 1.86 Å, 2 Ba at 2.68 and 2.73 Å and 2 Sr at 2.69 and 3.31 Å", "N3": "1 Mo at 1.87 Å, 3 Sr (1 at 2.54, 1 at 2.70 and 1 at 2.83 Å) and 2 Ba at 2.85 and 3.44 Å", "N4, N11, N13 and N14": "1 Mo at 1.86 to 1.87 Å, 2 Sr at 2.56 to 2.70 Å and 3 Ba (2 at 2.78 to 3.07 and 1 at 3.46 to 3.62 Å)", "N5, N15 and N16": "1 Mo at 1.86 Å, 2 Sr (1 at 2.57 to 2.73 and 1 at 2.99 to 3.28 Å) and 3 Ba (2 at 2.69 to 2.77 and 1 at 3.43 to 3.54 Å)", "N6 and N12": "1 Mo at 1.86 Å, 1 Sr at 2.60 Å and 4 Ba (3 at 2.69 to 2.98 and 1 at 3.54 to 3.62 Å)", "N7 and N10": "1 Mo at 1.87 Å, 1 Sr at 2.56 to 2.57 Å and 4 Ba at 2.86 to 3.29 Å", "N8 and N9": "1 Mo at 1.87 Å, 2 Sr at 2.55 to 2.76 Å and 3 Ba at 2.85 to 3.22 Å"}, "shortest_distances_of_other_pairs_Å": {"Sr–Sr": 3.6, "Ba–Ba": 3.66}, "lowest_mixture_of_other_formulas": [{"formula": "Ba3Sr3Mo2N8", "space_group": "P2_12_12_1", "share_of_atoms": 0.833, "formation_energy_eV_per_atom": -1.128, "structure_is_by_analogy": true}, {"formula": "Ba3MoN4", "space_group": "Pbca", "share_of_atoms": 0.167, "formation_energy_eV_per_atom": -1.083, "structure_is_from": "the Materials Project"}], "energy_above_that_mixture_meV_per_atom": -5}, "structure": {"cell": {"a": 10.016, "b": 10.613, "c": 12.015, "beta": 90.1}, "sites": [["Ba", "2a", 0.0509, 0, 0.379], ["Ba", "2a", 0.054, 0.5018, 0.1168], ["Ba", "2a", 0.1228, 0.8022, 0.6436], ["Ba", "2a", 0.3743, 0.7432, 0.3524], ["Ba", "2a", 0.3774, 0.2446, 0.1466], ["Ba", "2a", 0.4391, 0.0455, 0.8841], ["Ba", "2a", 0.4441, 0.5441, 0.616], ["Sr", "2a", 0.1278, 0.3065, 0.863], ["Sr", "2a", 0.2173, 0.3953, 0.3945], ["Sr", "2a", 0.2169, 0.8973, 0.1049], ["Sr", "2a", 0.2833, 0.1491, 0.6057], ["Sr", "2a", 0.2824, 0.6486, 0.8967], ["Mo", "2a", 0.0428, 0.6764, 0.3813], ["Mo", "2a", 0.0472, 0.1752, 0.1119], ["Mo", "2a", 0.4497, 0.3685, 0.8842], ["Mo", "2a", 0.4531, 0.8681, 0.6157], ["N", "2a", 0.05, 0.5417, 0.827], ["N", "2a", 0.0559, 0.0475, 0.6837], ["N", "2a", 0.0679, 0.779, 0.9693], ["N", "2a", 0.0715, 0.2785, 0.5354], ["N", "2a", 0.1207, 0.7778, 0.2729], ["N", "2a", 0.1252, 0.2736, 0.2225], ["N", "2a", 0.1744, 0.6137, 0.4773], ["N", "2a", 0.1784, 0.1164, 0.0145], ["N", "2a", 0.3218, 0.4317, 0.9823], ["N", "2a", 0.3242, 0.9312, 0.5182], ["N", "2a", 0.3641, 0.2678, 0.7793], ["N", "2a", 0.3716, 0.7655, 0.7216], ["N", "2a", 0.4304, 0.2666, 0.4658], ["N", "2a", 0.4325, 0.7655, 0.0358], ["N", "2a", 0.4482, 0.4959, 0.3165], ["N", "2a", 0.4506, 0.9958, 0.1828]], "relaxed_in": "r²SCAN", "before_relaxation": {"source": "a calculated one from the Materials Project", "space_group": "P2_1", "cell": {"a": 10.038, "b": 10.649, "c": 12.045, "beta": 90.14}, "sites": [["Ba", "2a", 0.0528, 0, 0.3799], ["Ba", "2a", 0.0557, 0.5022, 0.1164], ["Ba", "2a", 0.1228, 0.8011, 0.6445], ["Ba", "2a", 0.3751, 0.743, 0.3512], ["Ba", "2a", 0.3774, 0.2438, 0.1472], ["Ba", "2a", 0.4367, 0.0438, 0.8847], ["Ba", "2a", 0.4421, 0.5435, 0.6147], ["Sr", "2a", 0.1273, 0.3068, 0.8632], ["Sr", "2a", 0.2168, 0.3947, 0.3944], ["Sr", "2a", 0.217, 0.8963, 0.1048], ["Sr", "2a", 0.2825, 0.1493, 0.6055], ["Sr", "2a", 0.2829, 0.6482, 0.8969], ["Mo", "2a", 0.0433, 0.6758, 0.3817], ["Mo", "2a", 0.0468, 0.1745, 0.1118], ["Mo", "2a", 0.4491, 0.3676, 0.8841], ["Mo", "2a", 0.4534, 0.8681, 0.6157], ["N", "2a", 0.0506, 0.5417, 0.8276], ["N", "2a", 0.0554, 0.0469, 0.6818], ["N", "2a", 0.0684, 0.7777, 0.9694], ["N", "2a", 0.0711, 0.2773, 0.535], ["N", "2a", 0.1199, 0.7759, 0.272], ["N", "2a", 0.1246, 0.2719, 0.223], ["N", "2a", 0.175, 0.613, 0.4775], ["N", "2a", 0.1774, 0.1151, 0.0144], ["N", "2a", 0.3218, 0.4313, 0.982], ["N", "2a", 0.3248, 0.9318, 0.5184], ["N", "2a", 0.3628, 0.2678, 0.7792], ["N", "2a", 0.3727, 0.7665, 0.7223], ["N", "2a", 0.43, 0.2672, 0.4661], ["N", "2a", 0.4327, 0.765, 0.0362], ["N", "2a", 0.4473, 0.4948, 0.3169], ["N", "2a", 0.4507, 0.994, 0.1827]]}}, "notes_on_the_results": {"notes": ["Through its 7 to 8 N, each Ba shares faces with 0 to 2 Ba, 0 to 4 Sr and 0 to 1 Mo, edges with 1 to 4 Ba, 2 to 5 Sr and 2 to 3 Mo, and corners with 5 to 10 Ba, 2 to 5 Sr and 1 Mo. Through its 6 N, each Sr shares faces with 2 to 3 Ba and 0 to 1 Sr, edges with 3 to 5 Ba, 1 to 2 Sr and 2 Mo, and corners with 4 to 5 Ba, 2 to 3 Sr (Sr–N–Sr 96 to 163°) and 2 Mo. Through its 4 N, each Mo shares a face with 0 to 1 Ba, edges with 4 to 5 Ba and 2 to 3 Sr, and corners with 1 to 2 Ba and 2 to 3 Sr.", "No moments survive from a start with parallel spins.", "The band gap is indirect, from Γ to the zone-boundary point k = (0, 0, 0.5). At their nearest, the two edges' k-points lie 0.26 Å⁻¹ apart. The least direct gap lies at Γ. Here k is in the reciprocal axes of the conventional cell."]}, "run_times": {"relaxation_and_ground_state": ["The learned potential PET-MAD, first guess at the structure, which DFT may not use (64 atoms): 16 s on 4 vCPUs (Intel Xeon).", "r²SCAN single point (64 atoms, 8 k-points, spin-polarised): 1.8 min on 4 vCPUs (Intel Xeon 6975P-C).", "r²SCAN single point (64 atoms, 36 k-points): 42 s on 16 vCPUs (AMD EPYC).", "r²SCAN relaxation (64 atoms, 8 k-points, 7 steps): 98 s on 4 vCPUs (AMD EPYC).", "r²SCAN single point with band energies (64 atoms, 8 k-points, bands at 35 k-points): 62 s on 16 vCPUs (AMD EPYC).", "r²SCAN single point with band energies (64 atoms, 8 k-points, bands at 20 k-points): 2.1 min on 4 vCPUs (AMD EPYC).", "Together these used 51 vCPU-minutes."]}}